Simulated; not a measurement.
{"formula": "CuZn2MnSe4", "space_group": "I-42m", "property": "lattice thermal conductivity", "of": {"temperature_K": 600}, "method": {"name": "the phonons' Boltzmann equation with three-phonon, four-phonon and isotope scattering but none by electrons or spins, and wave-like tunnelling between branches, on forces from r²SCAN", "program": "The DFT code, phono3py 4.13 and FourPhonon 1.3, with our own scripts for the force constants", "known_error": "In our tests near 300 K, some in PBEsol, crystals that were too anharmonic for this method or had imaginary modes came out at 0.3 to 4 times the measured value."}, "notes": ["The crystal is taken as perfectly ordered, and any mixing of its elements on one kind of site, as in a solid solution, would usually lower the conductivity, and greatly if their masses differ widely.", "The supercells' electrons are smeared by 0.2 eV, which weakens any anomaly that comes from the Fermi surface.", "Wavevectors q are in the reciprocal axes of the conventional cell.", "The remaining notes are on the crystal's structure and ground state.", "Without a U, r²SCAN can turn an insulating sulfide or selenide with moments into a metal, as r²SCAN did GaV₄S₈ in our tests, though most such metals had no gap in HSE06 either.", "r²SCAN can give a metal moments that are too large, or that the real one lacks, and can choose the wrong order."], "caution": "Some of these results are doubtful; see the notes after them.", "structure": {"cell": {"a": 5.593, "c": 11.507}, "sites": [["Cu", "2a", 0, 0, 0], ["Zn", "4d", 0, 0.5, 0.25], ["Mn", "2b", 0, 0, 0.5], ["Se", "8i", 0.2436, 0.2436, 0.1247]], "relaxed_in": "r²SCAN", "starting_structure": "a calculated one from the Alexandria database"}, "values": {"conductivity_W_per_m_K": null}, "ground_state": {"method": "r²SCAN", "program": "dft", "energy_above_hull_meV_per_atom": 39, "magnetic_order": "ferromagnetic"}, "notes_on_the_results": {"notes": ["The conductivity isn't settled, since in displacements as large as thermal motion's at 600 K the cubic forces are 34.7% of the harmonic ones, and we trust force constants of the lattice at rest only up to 30%. Its phonons' widths are on average 4.1% of their frequencies. The fitted force constants give no imaginary phonon.", "The solution itself came to 3.97 W/(m K), as a mean over directions. That and the figures below may be far off, and count as no values. In our tests, crystals that were too anharmonic mostly came out at 0.4 to 0.9 times their measured conductivities, but CuI at 4 times. The force constants were fitted to the forces in 140 randomly displaced supercells, without the long-range forces of Born charges, which need a gap.", "By direction, the solution came to 3.84 W/(m K) in the plane of a and b, and 4.21 along c.", "The forces are those of the ferromagnetic state that was calculated, at 0 K. Heat that the spins carry is left out, and so is their scattering of phonons. That scattering would lower the lattice's part, above all where the spins are disordered. In r²SCAN the crystal has no gap, or one of under 0.1 eV. Heat that electrons carry, which is most of a good metal's, is left out, and so is their scattering of phonons. In our test, InAs, InSb and black phosphorus, whose calculated gaps are under 0.1 eV, came within 13% of their measured conductivities. Cu, TiC and θ-TaN came within 15% of the lattice's part in published calculations that have that scattering, but W was 4 times as high. Al was about 2 to 3.5 times as high as published even without it. TiN, HfN, TaC and NbC, which were checked for their high values, were 4 to 9 times as high as published lattice parts.", "The heat capacity is 1.82 MJ/(m³ K). In displacements as large as classical thermal motion's, the cubic forces are 35% of the harmonic ones. The strongest bonds set that figure, which says little of a loosely held atom. Over all the modes, most of which carry little heat, the phonons' widths are on average 4.1% of their frequencies, and would be 1.9% without four-phonon scattering. Four-phonon collisions make 31% of the scattering of those that carry the heat.", "Half of the heat is carried by phonons below 35 cm⁻¹, and nine tenths below 89, in a spectrum that reaches 242 and whose widest gap runs from 216 to 228. Half is carried by free paths of over 51 nm, in modes that hold 0.85% of the heat capacity. Half is carried by phonons that are faster than 2.1 km/s, and half by those that live longer than 24 ps. These medians follow whichever modes still carry the heat, so more scattering can raise them.", "By frequency, in steps of 20 cm⁻¹ from zero, the shares of the heat are 16, 40, 22, 9, 5 and 3%, with 4% above 120. By branch, counted from the lowest at each wavevector, the first 6 carry 26, 27, 26, 2, 2 and 2%, and the other 18 together 15%.", "These are the 8 modes with the largest shares of the heat on this mesh of 1,210 wavevectors, each with its number of equivalent wavevectors, its frequency, speed and lifetime, and their joint share: branch 3 at q = (1/11, 0, 0), ×4, 21 cm⁻¹, 3.8 km/s, 110 ps, 5.7%; branch 3 at q = (1/11, 0, 1/5), ×8, 34 cm⁻¹, 4.1 km/s, 45 ps, 5.0%; branch 2 at q = (1/11, 0, 0), ×4, 13 cm⁻¹, 2.3 km/s, 140 ps, 2.7%; branch 3 at q = (1/11, 1/11, 1/5), ×8, 42 cm⁻¹, 4.2 km/s, 26 ps, 2.6%; branch 3 at q = (0, 0, 1/5), ×2, 23 cm⁻¹, 4.0 km/s, 80 ps, 2.5%; branch 3 at q = (1/11, 1/11, 0), ×4, 32 cm⁻¹, 4.0 km/s, 46 ps, 2.3%; branch 2 at q = (1/11, 0, 1/5), ×8, 18 cm⁻¹, 2.2 km/s, 68 ps, 2.2%; branch 1 at q = (1/11, 0, 1/5), ×8, 12 cm⁻¹, 1.6 km/s, 130 ps, 2.1%. The modes nearest Γ also stand for the longer waves that the mesh misses, so their shares, and those of the lowest frequencies, depend on the mesh. The four-phonon rates are sampled at random, so the lifetime and share of a mode that is scattered mostly that way can be far off.", "It would be 48% higher without four-phonon scattering, 1% higher with one isotope of each element, and the same by relaxation times, which treat every collision as resisting the flow. Tunnelling between modes gives 4% of it, or 0.17 W/(m K), which is left out of the shares of the heat above. Our own correction for the longest sound waves, which phono3py's mesh samples poorly, gives 13% of the conductivity. In grains of 100 nm, whose walls scatter every phonon, it is 2.45 W/(m K), or 62% as much. That includes 0.17 W/(m K) of tunnelling, which was calculated again with the walls' scattering added to the modes' widths. Of the heat in those grains, tunnelling aside, half is carried below 46 cm⁻¹ and nine tenths below 105, and the lowest three branches carry 67%. With tunnelling, the conductivity within such a grain is 2.42 W/(m K) along a, 2.42 along b and 2.51 along c. Tunnelling isn't calculated again for the mean values without four-phonon scattering and with one isotope of each element, but is held at 0.17 W/(m K).", "By the fitted force constants, the lowest optical mode at Γ is 71 cm⁻¹, moving the atoms mostly perpendicular to c, with 41% of its kinetic energy on Se, 30% on Zn and 21% on Cu; and the lowest mode of the waves that double the cell, at q = (1/2, 1/2, 0), is 48 cm⁻¹, with 48% of its kinetic energy on Se, 32% on Zn and 14% on Cu. A mode can be low because its atoms are heavy, so these shares needn't show which atom is held most loosely.", "At 600 K its phonons are strongly damped. Heat then also shifts their frequencies, which is left out, and can change the value by a third or more.", "A separate calculation of its harmonic spectrum, by frozen waves, found no imaginary mode at its own wavevectors.", "The remaining notes are on the crystal's structure and ground state.", "The Mn ions lie on a symmetry axis and, by a rough count from the net moment, may have their d level partly filled. Uniform strains that split it led to no clearly lower state, but no run started from a Jahn–Teller distortion that alternates from ion to ion. So r²SCAN could have missed a gap that needs such a distortion, or an order of the orbitals or charges."]}, "run_times": {"this_property": ["Drawing of randomly displaced supercells: 1 s on 4 vCPUs (Intel Xeon).", "r²SCAN single point, 144 runs (spin-polarised): from 23 s (24 atoms, 40 k-points) to 2.1 min (40 atoms, 60 k-points) on 16 vCPUs, summing to 2.3 h.", "phono3py and FourPhonon, phonon Boltzmann transport with three-phonon scattering and randomly sampled four-phonon processes, after a fit of force constants to given forces (8 atoms, 1,210 three-phonon q-points): 2.5 min on 16 vCPUs (AMD EPYC).", "Together these used 37 vCPU-hours."]}}